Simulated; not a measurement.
{"property": "XPS core-level shifts at a defect", "host": "monoclinic HfO₂", "formula": "HfO2", "space_group": "P2_1/c", "defect": "Ba on a site of Hf next to W on a site of Hf", "symbol": "Ba_Hf–W_Hf(0)", "charge": 0, "series": ["Core-level shifts of Ba in monoclinic HfO₂", "Core-level shifts of W in monoclinic HfO₂", "Core-level shifts of the host's atoms around a guest on a site of Hf next to W on a site of Hf in monoclinic HfO₂"], "method": "Every value is calculated by DFT, and not measured, in the plane-wave PAW program VASP 6.6.1. The cell has 144 sites, on a lattice from r²SCAN in our DFT code, with one mean-value k-point, a cutoff of 410 eV and the PAW files Ba_sv, Hf_sv_GW, O and W_sv. The start is the lowest state of this charge in an earlier search of many sites, shapes and spins, in r²SCAN and HSE06. Its relaxation is in the meta-GGA r²SCAN, as a closed shell. That state's bonds, charges and core levels are used to choose at most three atoms, within 5.5 Å of the defect. On that structure, r²SCAN, the screened hybrid HSE06 and the GGA PBEsol give each one's binding energy as the difference of two total energies (ΔSCF), without and with a whole core hole. Its electron leaves the cell, the valence electrons relax, and the atoms and the other core electrons are held. The hole has no spin, and there is no spin–orbit coupling. Such an energy holds a constant of the PAW file, so only its shift is given, from a reference in the same supercell. Our own code aligns each cell with the perfect one by its far atoms' core levels, and takes out the potential of a charged defect's images, as Kumagai and Oba's point charges (Phys. Rev. B 89, 195205) in the crystal's calculated static permittivity. Bader charges are from critic2, with the smooth valence density summed in the whole density's basins, so they can differ from all-electron ones. The warm-ups start from neutral atoms' density, which in a charged cell draws a harmless warning from VASP's mixer (BRMIX).", "definitions": "A positive shift is to a higher binding energy. It's that between two peaks of one sample, with one Fermi level, in the limit of few defects. A defect that moves the Fermi level also moves all the peaks together, which isn't counted. A charged defect's own potential is counted, with no screening by free carriers or by a nearby defect of the other sign. The initial-state part is from the Kohn–Sham core level in the ground state, and the screening part is the rest, which is negative where the electrons screen the hole better than at the reference. The final state is the one that an SCF with a closed shell reached, and there are no satellites, widths or intensities. Few atoms lie beside a dilute defect, so a shift doesn't show that its peak could be seen. A small v is a vacancy.", "lab_check": "This method missed its lab check, whose mark was a mean miss of 25%. On 36 shifts of a host's atom with one or two known bonds changed, r²SCAN's mean miss was 0.63 eV, or 56% of the measured shifts' mean size (59% in HSE06 and 52% in PBEsol). Of the 34 that were measured at 0.3 eV or more, it gave 33 the right sign and 1 almost no shift, but it gave the smaller shift of Si–H in silicon the wrong sign. All are lines of O, C, Si, Ge or As, so no metal's line was checked, and none was measured at a lone defect in a bulk crystal. They are of the same bond at a surface, at an interface or in a film, where its strain, screening and charge differ. Our shift was too large in 13 of the 14 where our defect was charged (mostly O–H), and too small in 15 of the 22 where it was neutral. On 6 shifts between two forms of a guest, mostly in heavily doped or implanted samples, r²SCAN's mean miss was 2.55 eV (89%), with every sign right. Most of that miss is from two shifts in SiO₂ between forms of opposite charge, which it made about 2.5 times too large.", "known_error": "In our tests in r²SCAN, a cell about twice as large moved 35 shifts at 16 charged defects by a mean 0.02 eV (1.5% of their mean size) and at most 0.08, and 12 shifts at 6 neutral ones by a mean 0.04 eV (6%) and at most 0.15, at a deep defect in silicon. A cutoff of 600 eV with harder PAW files for the light elements moved 20 shifts by a mean 0.01 eV (0.7%). Like atoms' core levels in the perfect cells differ by up to 0.04 eV, and mostly by under 0.01, so a shift of under 0.1 eV means little. Searching 61 defects again, with three times the random moves, found a lower state at 7 of their 183 stable charges (4%).", "lines": [{"line": "Ba 3d", "atom": "Ba1", "which": "the defect's own Ba", "neighbours_in_r²SCAN": "8 O at 2.37 to 3.26 Å", "Bader_charge_in_r²SCAN_e": 1.58, "against": "the line of Ba_Hf(-2) in the same crystal", "shift_eV": {"r²SCAN": 0.67, "HSE06": 0.69, "PBEsol": 0.66}, "agreement_between_methods": "The three methods agree on the sign. They span 0.03 eV, or 4% of their mean size.", "parts_in_r²SCAN_eV": {"initial_state": 0.67, "screening": 0.0}, "alignment_and_images_included_in_r²SCAN_eV": 0.35, "reference_sites_in_r²SCAN": [{"neighbours": "7 O at 2.36 to 2.61 Å", "Bader_charge_e": 1.56}]}, {"line": "W 4f", "atom": "W2", "which": "the defect's own W", "neighbours_in_r²SCAN": "7 O at 1.84 to 2.32 Å", "Bader_charge_in_r²SCAN_e": 3.02, "against": "the line of W_Hf(+2) in the same crystal", "shift_eV": {"r²SCAN": -0.71, "HSE06": -0.75, "PBEsol": -0.68}, "agreement_between_methods": "The three methods agree on the sign. They span 0.07 eV, or 10% of their mean size.", "parts_in_r²SCAN_eV": {"initial_state": -0.78, "screening": 0.07}, "alignment_and_images_included_in_r²SCAN_eV": -0.39, "reference_sites_in_r²SCAN": [{"neighbours": "7 O at 1.87 to 2.19 Å", "Bader_charge_e": 3.05}]}, {"line": "O 1s", "atom": "O3", "which": "the O whose bonds the defect changes most, or one of several such, which is on or near a site of its own, 1.8 Å from the nearest part of the defect", "neighbours_in_r²SCAN": "1 W at 1.84 Å, 1 Hf at 2.23 Å and 1 Ba at 2.59 Å", "Bader_charge_in_r²SCAN_e": -1.12, "against": "the line of O on the same kind of site in the perfect crystal", "shift_eV": {"r²SCAN": 0.45, "HSE06": 0.49, "PBEsol": 0.41}, "shift_from_the_mean_line_of_all_its_sites_eV": {"r²SCAN": 0.2, "HSE06": 0.23, "PBEsol": 0.18}, "agreement_between_methods": "The three methods agree on the sign. They span 0.08 eV, or 18% of their mean size.", "parts_in_r²SCAN_eV": {"initial_state": 0.96, "screening": -0.51}, "alignment_and_images_included_in_r²SCAN_eV": -0.03, "reference_sites_in_r²SCAN": [{"share": 0.5, "neighbours": "4 Hf at 2.14 to 2.25 Å", "Bader_charge_e": -1.35, "shift_from_the_mean_eV": 0.24}, {"is_this_atom's": true, "share": 0.5, "neighbours": "3 Hf at 2.04 to 2.14 Å", "Bader_charge_e": -1.29, "shift_from_the_mean_eV": -0.24}]}], "structure_in_r²SCAN": {"shape": "One Ba lies 0.32 Å from a 7-fold site of Hf, with 8 O at 2.37 to 3.26 Å. One W lies on a 7-fold site of Hf, with 7 O at 1.84 to 2.32 Å. Those two atoms are 3.39 Å apart. Of the host's other atoms, these have drawn apart: Hf–O from 2.25 to 2.95 Å.", "largest_force_eV_per_Å": 0.04, "triplet_above_the_closed_shell_at_this_structure_and_k_point_eV": 3.01, "nearest_and_most_shifted_atoms": {"columns": "atom, x, y and z (Å from the defect's middle), Bader charge (e), and initial-state shift (eV; Ba 3d, Hf 4f, O 1s and W 4f) from its own site in the perfect crystal, or for one of the defect's own atoms from its reference", "rows": ["Ba1 -1.160 0.161 -1.224 +1.58 +0.67", "W2 1.161 -0.161 1.224 +3.02 -0.78", "O3 -0.308 0.938 1.092 -1.12 +0.96", "O4 0.884 -0.858 -0.505 -1.19 +0.69", "O5 -0.023 -1.533 1.799 -1.18 +1.15", "O6 1.830 1.293 2.468 -1.28 +0.59", "O7 2.144 -1.103 2.788 -1.27 +0.63", "O8 2.947 -0.941 0.506 -1.25 -0.24", "O9 2.164 1.484 -0.065 -1.32 +0.05", "O10 -0.214 2.259 -1.804 -1.27 -0.75", "O11 -2.247 -1.351 -2.740 -1.33 -0.45", "O12 -2.623 -1.369 0.198 -1.33 -0.31", "O13 -2.612 1.523 -2.881 -1.34 -0.54", "O14 -2.977 1.555 0.050 -1.35 -0.37", "O15 0.689 -1.499 -3.338 -1.31 +0.26", "Hf16 0.651 -2.266 3.774 +2.65 +0.05"]}, "references": {"Ba_Hf(-2)": "One Ba lies on a 7-fold site of Hf, with 7 O at 2.36 to 2.61 Å.", "W_Hf(+2)": "One W lies on a 7-fold site of Hf, with 7 O at 1.87 to 2.19 Å."}, "primitive_cell_Å": ["5.1136 0.0000 -0.0068", "0.0000 5.1816 0.0000", "-0.8647 0.0000 5.2237"], "supercell_matrix": [[-1, 2, -1], [1, 2, 1], [2, -1, -1]], "nearest_image_Å": 12.4}, "run_times": ["r²SCAN relaxation in VASP, with core levels and a triplet's single point, 3 runs (144 atoms): 976 to 2,510 s each on 16 vCPUs (AMD EPYC, Intel Xeon).", "r²SCAN relaxation of the perfect cell in VASP, with core levels and Bader charges (144 atoms): 341 s on 16 vCPUs (AMD EPYC).", "r²SCAN single point in VASP, and its Bader charges in critic2, 4 runs (144 atoms): 242 to 318 s each on 16 vCPUs (AMD EPYC, Intel Xeon).", "r²SCAN single points without a core hole and with each, in VASP, from a semilocal warm-up, 4 runs (144 atoms): 470 to 1,132 s each on 16 vCPUs (AMD EPYC, Intel Xeon).", "HSE06 single point without a core hole, in VASP, from a semilocal warm-up, 4 runs (144 atoms): 1,089 to 2,095 s each on 16 vCPUs (AMD EPYC, Intel Xeon).", "HSE06 single point with a core hole, in VASP, from a semilocal warm-up, 7 runs (144 atoms): 1,254 to 2,184 s each on 16 vCPUs (AMD EPYC, Intel Xeon).", "PBEsol single points without a core hole and with each, in VASP, from a semilocal warm-up, 4 runs (144 atoms): 282 to 1,083 s each on 16 vCPUs (AMD EPYC, Intel Xeon).", "PBEsol single point without a core hole, in VASP, from a semilocal warm-up (144 atoms): 222 s on 16 vCPUs (AMD EPYC)."]}